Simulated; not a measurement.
{"formula": "NaLi2CoF6", "space_group": "P1", "property": "relaxed structure and formation energy", "method": {"name": "r²SCAN+U (U = 2.3 eV on Co)", "program": "dft", "known_error": "On oxides and halides with a U in our tests, it missed measured formation enthalpies by 0.03 eV per atom and volumes by 1% on average. Its competing phases and elements may have used any of our builds. Put on one zero, their energies agreed within 0.13 meV per atom in nine of ten, but about one magnetic run in fifty ended in another state."}, "notes": ["A learned potential took the relaxation's first steps, and DFT finished it. No distortion of lower symmetry was looked for, except any that an order of spins or orbitals brings, so the crystal may be unstable against one.", "The hull is built from a list of measured and predicted phases of these elements, in the same method. Most of those were relaxed by a learned potential and then loosely by DFT, which in a few left the potential's cell as it was.", "The energies of the metals with a U, and of O₂, F₂ and Cl₂, each have a shift that is fitted to measured formation enthalpies.", "In our tests on fluorides of Cr and Co, the method favoured the metal's higher valence by about 0.2 eV per metal atom, which bears on the energy above the hull.", "A label such as Li1 counts that element's sites, in the structure's order.", "The formation energy is relative to bcc Na, bcc Li, Co's fitted energy and F₂'s fitted energy.", "Its gap is called direct or indirect in the zone of the magnetic cell, which is twice as large as the crystal's primitive cell and folds its bands.", "In our tests on five chlorides and bromides, the gap in r²SCAN with a U was up to 1.5 eV too narrow. We have tested no fluoride, whose gap may be several eV too narrow.", "r²SCAN+U can choose the wrong magnetic order, or give one to a crystal that really has none.", "With a U, an order of the d orbitals can distort a crystal far more than it really does."], "caution": "Some of these results are doubtful; see the notes after them.", "values": {"formation_energy_eV_per_atom": -2.745, "energy_above_hull_meV_per_atom": 20, "band_gap_eV": 2.7, "gap_is_direct": true, "least_direct_gap_eV": 2.7, "density_g_per_cm3": 3.24, "volume_Å3_per_atom": 10.76, "magnetic_order": "antiferromagnetic", "kind_of_order_is_decided_in_this_method": false, "net_moment_μB_per_formula_unit": 0.0, "dimensions_of_bonding": 3, "is_polar": true, "nearest_neighbours_Å": {"Co–F": 1.86, "Li–F": 1.88, "Na–F": 2.18}, "neighbours": {"Na": "6 F at 2.18 to 2.33 Å [NaF₆ octahedron, angles 78 to 104°]", "Li1": "6 F at 1.88 to 2.39 Å [LiF₆ octahedron, uneven bonds, angles 75 to 105°]", "Li2": "6 F at 1.92 to 2.33 Å [LiF₆ octahedron, uneven bonds, angles 69 to 104°]", "Co": "6 F (1 at 1.86, 1 at 1.88 and 4 at 1.95 Å) [CoF₆ octahedron, angles 83 to 97°]", "F1 and F3": "2 Li at 1.92 to 2.15 Å, 1 Co at 1.95 Å and 1 Na at 2.29 to 2.32 Å", "F2, F4, F5 and F6": "1 Co at 1.86 to 1.95 Å, 2 Li (1 at 1.88 to 1.99 and 1 at 2.14 to 2.39 Å) and 1 Na at 2.18 to 2.33 Å"}, "shortest_distances_of_other_pairs_Å": {"Li–Co": 2.89, "Na–Li": 2.93, "Na–Co": 3.63, "Li–Li": 3.64}, "lowest_mixture_of_other_formulas": [{"formula": "NaCoF4", "space_group": "P2_1/c", "share_of_atoms": 0.6, "formation_energy_eV_per_atom": -2.486, "structure_is_by_analogy": true}, {"formula": "LiF", "space_group": "Fm-3m", "share_of_atoms": 0.4, "formation_energy_eV_per_atom": -3.182, "structure_is_from": "the Materials Project"}], "energy_above_that_mixture_meV_per_atom": 20}, "structure": {"cell": {"a": 5.079, "b": 5.154, "c": 5.51, "alpha": 62.84, "beta": 63.99, "gamma": 60.79}, "sites": [["Na", "1a", 0, 0, 0], ["Li", "1a", 0.2177, 0.186, 0.3775], ["Li", "1a", 0.7181, 0.7233, 0.8537], ["Co", "1a", 0.5075, 0.5097, 0.4662], ["F", "1a", 0.1205, 0.7692, 0.6705], ["F", "1a", 0.3178, 0.5557, 0.2151], ["F", "1a", 0.4302, 0.1179, 0.671], ["F", "1a", 0.5633, 0.9, 0.1956], ["F", "1a", 0.7455, 0.4436, 0.681], ["F", "1a", 0.8997, 0.3223, 0.2093]], "relaxed_in": "r²SCAN+U (U = 2.3 eV on Co)", "before_relaxation": {"source": "a calculated one from the Alexandria database", "space_group": "R3", "cell": {"a": 5.163, "c": 14.228}, "sites": [["Na", "3a", 0, 0, 0], ["Li", "3a", 0, 0, 0.2029], ["Li", "3a", 0, 0, 0.7197], ["Co", "3a", 0, 0, 0.5148], ["F", "9b", 0.0272, 0.3569, 0.11], ["F", "9b", 0.0628, 0.6938, 0.2615]]}}, "notes_on_the_results": {"notes": ["The lowest orders that were compared lie within 1 meV per magnetic atom of each other, so in this method the crystal would order only below about 10 K, if at all, unless other pairs of spins couple more strongly.", "The crystal's relaxation began in space group R3 with 10 atoms in the primitive cell, and didn't keep that symmetry.", "Through its 6 F, Na shares a face with 1 Li, edges with 3 Li, and corners with 3 Li and 6 Co. Through its 6 F, Li1 shares a face with 1 Na, edges with 3 Co, and corners with 3 Na and 6 Li (Li–F–Li 124 to 142°). Through its 6 F, Li2 shares a face with 1 Co, edges with 3 Na, and corners with 6 Li (Li–F–Li 124 to 142°) and 3 Co. Through its 6 F, Co shares a face with 1 Li, edges with 3 Li, and corners with 6 Na and 3 Li.", "Another structure of this formula, one from the Materials Project in space group Fm-3m, lies 245 meV per atom above the crystal.", "The magnetic order is undecided, since the lowest states are too close to rank with confidence.", "Occupations of the d shells' natural orbitals, out of 1 for each spin, with U = 2.3 eV on Co: Co, majority 1.00 × 3, 0.99 × 2 and minority 1.00, 0.30, 0.20, 0.11 × 2.", "The electrons with a U may settle in several states, and this is the lowest that a search found in this cell. The orbitals with a U have less symmetry than the starting structure, and the atoms were free to follow."]}, "run_times": {"relaxation_and_ground_state": ["The learned potential PET-OMat, first guess at the structure, which DFT may not use (10 atoms): 13 s on 4 vCPUs (Intel Xeon).", "r²SCAN+U single point, 12 runs: from 6 s (10 atoms, 98 k-points, light settings) to 38 s (10 atoms, 320 k-points, spin-polarised, light settings) on 4 vCPUs (AMD EPYC), summing to 2.9 min.", "r²SCAN+U single point, 6 runs (spin-polarised): from 12 s (10 atoms, 392 k-points, light settings) to 64 s (20 atoms, 192 k-points) on 16 vCPUs, summing to 2.4 min.", "r²SCAN+U search for the lowest filling of the orbitals, 3 runs (spin-polarised, light settings): from 64 s (20 atoms, 12 k-points) to 2.2 min (10 atoms, 25 k-points) on 4 vCPUs (AMD EPYC), summing to 4.5 min.", "r²SCAN+U relaxation, 7 runs: from 6 s (10 atoms, 98 k-points, spin-polarised, 6 steps) to 89 s (20 atoms, 49 k-points, spin-polarised, 19 steps) on 16 vCPUs, summing to 3.3 min.", "r²SCAN+U single point with band energies, 2 runs (20 atoms, 192 k-points, spin-polarised): 22 s (bands at 21 k-points) and 99 s (bands at 133 k-points) on 16 vCPUs.", "Together these used 2.6 vCPU-hours."]}}